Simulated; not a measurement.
{"formula": "Sr2Cu2S3", "space_group": "C2/m", "property": "refractive index and optical absorption", "method": {"name": "r²SCAN by independent particles, moved to HSE06's gap, without excitons, local fields, phonons or spin–orbit coupling", "program": "dft", "known_error": "In our tests on 54 crystals with direct gaps over 1.2 eV, it missed the refractive index measured below the gap by 3% on average, while Abbe numbers were about a quarter too high, and absorption near the edge was often only half the measured."}, "notes": ["The onsets share the error of HSE06's gap. In our tests on 80 compounds of Cu or Ag, HSE06 missed the measured gap by 0.35 eV on average, and was usually too narrow.", "The remaining notes are on the crystal's structure and ground state.", "r²SCAN puts Cu's and Ag's filled d levels too high, so such a compound's gap is typically 0.6 to 1.1 eV too narrow, and can close."], "values": {"refractive_index_at_long_wavelengths": 2.47, "electronic_permittivity": 6.12, "refractive_index_at_589_nm": 2.67, "refractive_index_at_589_nm_by_polarisation": {"at 18° from a": 2.6, "along b": 2.7, "at 13° from c": 2.72}, "birefringence_at_long_wavelengths": 0.084, "birefringence_at_589_nm": 0.116, "abbe_number": null, "onset_of_direct_absorption_at_1_per_μm_eV": 2.54, "onset_above_band_gap_eV": 0.16, "onset_of_direct_absorption_at_10_per_μm_eV": 3.07, "direct_absorption_at_589_nm_per_μm": 0, "efficiency_of_an_ideal_solar_cell_0.5_μm_thick_by_direct_absorption_percent": 11.6}, "structure": {"cell": {"a": 11.849, "b": 3.948, "c": 7.168, "beta": 120.98}, "sites": [["Sr", "4i", 0.4339, 0, 0.6745], ["Cu", "4i", 0.2213, 0, 0.0891], ["S", "2a", 0, 0, 0], ["S", "4i", 0.1802, 0, 0.7075]], "relaxed_in": "r²SCAN", "starting_structure": "a calculated one from the Alexandria database"}, "ground_state": {"method": "r²SCAN", "program": "dft", "energy_above_hull_meV_per_atom": 101, "magnetic_order": "none"}, "notes_on_the_results": {"notes": ["Every transition is moved up by 0.76 eV, which makes the least direct gap 2.39 eV, as in HSE06. That is also its band gap.", "The transition across r²SCAN's least direct gap, at Γ, is weak: its Kane energy 2|p|²/m is 0.52 eV, as a mean over polarisations. The first transition at that point whose mean Kane energy is 1 eV or more lies 0.31 eV higher.", "Some polarisation reaches 1 per μm at 2.50 eV, and at 2.71 eV all of them do, a spread of 0.21 eV. The first polarisation lies along b and the last nearly perpendicular to the ab plane, 90° apart.", "Up to 9 eV, the mean ε₂, smoothed by 0.1 eV, has peaks of 6.5 at 4.5 eV, 6.3 at 5.9 eV and 7.9 at 7.4 eV.", "The mean index rises by 0.2601 from 656 to 486 nm, for an Abbe number of 6.4, which doesn't count, since the crystal absorbs at or near those wavelengths.", "Sunlight (AM1.5G) offers 7.7 mA/cm² above the band gap of 2.39 eV, of which a film 500 nm thick on a mirror, with no reflection at its front, absorbs 6.1. With only the radiative loss of a perfect absorber with that gap, a film's efficiency would be 11.6%.", "The remaining notes are on the crystal's structure and ground state.", "Another structure of this formula, one from Alexandria in space group C2/m too but 10% larger in volume, lies 36 meV per atom below the crystal."]}, "run_times": {"this_property": ["HSE06 single point with band energies (7 atoms, 72 k-points, bands at 2 k-points): 10 s on 16 vCPUs (Intel Xeon).", "r²SCAN single point with independent-particle optics (7 atoms, 120 k-points, 60-point k-mesh for the optics, 77 bands, k·p interpolation between the k-points): 40 s on 4 vCPUs (Intel Xeon).", "r²SCAN single point with independent-particle optics (7 atoms, 120 k-points, 1 k-point for the optics, 22 empty bands): 11 s on 4 vCPUs (Intel Xeon).", "Together these used 6.1 vCPU-minutes."]}}